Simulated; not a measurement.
{"formula": "NaAl11O17", "space_group": "P6_3/mmc", "property": "the elastic constants, and the bulk, shear and Young's moduli", "method": {"name": "small strains, starting from the crystal as relaxed in RPBE", "program": "our DFT code", "run_in": "RPBE", "as_run": ["Our DFT code strained the relaxed crystal, in RPBE."], "in_general": "The cell is strained slightly along each independent direction, its atoms are relaxed, and the elastic constants are read from the stresses, in the ground state's own method and magnetic order. The moduli are Hill's means for a dense polycrystal at 0 K. They say how a perfect crystal gives at first, and nothing of when it yields or breaks. Our DFT code, VASP or ABINIT gives the forces and stresses, and our own scripts fit the constants to them. Outside our DFT code they also relax the atoms, and they correct VASP's stress for its cutoff.", "caveats": ["Real β-alumina has extra Na and O, disordered in its conducting planes. This is the ideal NaAl₁₁O₁₇."]}, "notes": ["Our DFT code strained the relaxed crystal, in RPBE."], "values": {"bulk_modulus_in_GPa": 143, "shear_modulus_in_GPa": 67, "Young's_modulus_in_GPa": 174}, "structure": {"cell": {"a": 5.693, "c": 22.967}, "sites": [["Na", "2c", "1/3", "2/3", 0.25], ["Al", "2a", 0, 0, 0], ["Al", "4f", "1/3", "2/3", 0.5246], ["Al", "4f", "1/3", "2/3", 0.6756], ["Al", "12k", 0.1676, 0.3352, 0.1069], ["O", "2d", "1/3", "2/3", 0.75], ["O", "4e", 0, 0, 0.1412], ["O", "4f", "1/3", "2/3", 0.0557], ["O", "12k", 0.1575, 0.315, 0.5497], ["O", "12k", 0.4966, 0.9932, 0.1463]], "relaxed_in": "RPBE", "starting_structure": "a calculated one from the Materials Project"}, "notes_on_the_results": {"notes": ["Elastic constants in GPa (atoms relaxed under strains of about 1%, x along a and y in the plane of a and b): C₁₁ = 298, C₁₂ = 119, C₁₃ = 58.7, C₃₃ = 242, C₄₄ = 39.5.", "A polycrystal, by Hill's mean: bulk modulus 143 GPa, shear modulus 67.2 GPa, Young's modulus 174 GPa, Poisson's ratio 0.30."]}, "run_times": {"this_calculation": ["Our DFT code, RPBE relaxation in a fixed cell for the elastic constants, 5 runs (58 atoms, 50 k-points): from 8 s (1 step) to 88 s (7 steps) on 16 vCPUs, summing to 2.9 min."]}}